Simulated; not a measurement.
{"formula": "V3W2Si3", "space_group": "Ibam", "property": "electric field gradients and quadrupole couplings", "method": {"name": "r²SCAN", "program": "dft", "known_error": "In our tests on 74 crystals, 83 quadrupole couplings of various elements lay typically 10% from the measured ones, and within 25% four times in five, though small ones can be far off."}, "notes": ["The gradients are for atoms at rest. Vzz is the tensor's principal value of largest size. A coupling is the size of eQVzz/h, for the isotope's tabulated quadrupole moment Q (Stone, IAEA, INDC(NDS)-0833, 2021). A site's number counts its element's sites in the structure's order.", "Spin–orbit coupling is left out, which can move the gradients at and beside W. In our tests it moved some heavy elements' by next to nothing, and Bi's in Bi₂Se₃ by over half.", "We haven't compared a gradient at W with measurement, so the known error doesn't cover it."], "caution": "Some of these results are doubtful; see the notes after them.", "structure": {"cell": {"a": 9.448, "b": 9.516, "c": 4.766}, "sites": [["V", "4a", 0, 0, 0.25], ["V", "8j", 0.0753, 0.2761, 0], ["W", "8j", 0.2257, 0.5775, 0], ["Si", "4b", 0.5, 0, 0.25], ["Si", "8j", 0.1621, 0.8333, 0]], "relaxed_in": "r²SCAN", "starting_structure": "a guess, made by putting other elements into another crystal's structure, and relaxing or resizing it with learned potentials"}, "values": {"sites": {"V1": {"Vzz_1e21_V_per_m2": -2.97, "asymmetry": 0.28, "Vzz_axis": "along c (towards a neighbouring V)", "isotope": "51V", "quadrupole_coupling_size_MHz": 3.74, "highest_NQR_line_MHz": 0.794}, "V2": {"Vzz_1e21_V_per_m2": -2.34, "asymmetry": 0.04, "Vzz_axis": "towards a neighbouring W", "isotope": "51V", "quadrupole_coupling_size_MHz": 2.94, "highest_NQR_line_MHz": 0.629}, "W": {"Vzz_1e21_V_per_m2": -6.78, "asymmetry": 0.0}, "Si1": {"Vzz_1e21_V_per_m2": 2.75, "asymmetry": 0.24}, "Si2": {"Vzz_1e21_V_per_m2": 3.38, "asymmetry": 0.48}}}, "ground_state": {"method": "r²SCAN", "program": "dft", "energy_above_hull_meV_per_atom": 0, "magnetic_order": "none"}, "notes_on_the_results": {"notes": ["By Löwdin's projections, V1's d orbitals hold 4.06 electrons, and dxy + dx²−y² − (dxz + dyz)/2 − dz² is −0.21, with z along the axis of Vzz; V2's d orbitals hold 4.05 electrons, and dxy + dx²−y² − (dxz + dyz)/2 − dz² is −0.07, with z along the axis of Vzz. These counts move charge from anions to cations, so they compare only between sites with like neighbours, and to about 0.03 electron. A positive imbalance makes Vzz more positive, but uneven p orbitals, which aren't counted, often outweigh it.", "At W, Si1 and Si2, a coarser mesh of k-points may change the gradient by up to a quarter, or by 0.04 × 10²¹ V/m² where it is small."]}, "run_times": {"this_property": ["r²SCAN single point with electric field gradients, 2 runs (16 atoms): 13 s (540 k-points) and 22 s (1,029 k-points) on 16 vCPUs (AMD EPYC).", "r²SCAN single point (16 atoms, 540 k-points): 24 s on 16 vCPUs (AMD EPYC).", "Together these used 16 vCPU-minutes."]}}